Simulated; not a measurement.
{"film": "amorphous In–Ga–Zn oxide (In:Ga:Zn = 2:1:3)", "defect": "an oxygen vacancy", "method": "Plane-wave PAW DFT in VASP 6.6.1, with the potentials In_d, Ga_d_GW, Zn, O and H, at 450 eV, in a periodic amorphous cell of about 72 metal atoms, made self-consistent at the one k-point (¼, ¼, ¼). Each run begins with a rough one in PBEsol, which in a charged cell gives a BRMIX warning, as it starts from neutral atoms. Every run is a single point at a structure that r²SCAN relaxed in our DFT code, in a cell that a learned potential had quenched. A defect's structure is a minimum from a search about one site. It needn't be the lowest there, nor its charge the stable one. The cell has one defect for about 100 O, and a uniform background cancels any charge. Its O are matched to the perfect film's by the least movement, which also names any vacant site, and a distance from the defect is from the nearest of that site and its H. The O K edge is the absorption of X-rays by one O's 1s electron, in the dipole approximation, as the mean of three polarisations. The cell is made self-consistent, without spin, with a whole 1s electron or half of one taken from that O and from the cell, in the meta-GGA r²SCAN or LAK. With that density held, the empty levels are found at four special k-points. A line's energy is its level, plus the cost in total energy of the whole hole in the same functional, plus one constant for each method, which puts crystalline ZnO's highest peak at 537.6 eV, the median of seven published spectra, which span 1.1 eV. Lines are Gaussians, 1 eV wide at half height, and there are no vibrations or excitations of a second electron. Everything is for 528 to 548 eV. The edge is where the cross-section first reaches 0.25 Mb, the mean energy is weighted by it, and a peak is a maximum that stands out by 3% of the highest. An initial-state shift is the depth of r²SCAN's 1s level with no hole, less the mean in the perfect cell. For that, the levels of the half of the atoms that lie furthest from the defect are aligned with the perfect cell's. The O is the hydroxyl's, or at a vacancy the one within 4 Å whose level the vacancy changes most, up or down. It's compared with the O at the same site of the perfect film. A film's spectrum would be the mean over all its O. In, Ga and Zn count as bonded to O within 2.65, 2.35 and 2.5 Å, and to H within 2.45, 2.2 and 2.25, and H to O within 1.3.", "film's_making": "The film is modelled by 7 cubic, periodic and stoichiometric cells of 162 atoms, with no surface and no hydrogen of their own. A learned potential cooled each from a melt, at 10 K/ps from 1,900 to 700 K, at no pressure. 3 more of this film's cells were dropped for beginning to crystallise. r²SCAN relaxed the cells to zero pressure, though a cube keeps a shear stress of about 1 GPa, and aged them: it put a vacancy (neutral, and +2) or a proton at each O, or a hydride beside each metal atom, relaxed, undid that and relaxed again, and kept any form that was over 0.04 eV lower with no O–O or metal–metal bond. A wider search can still find lower ones. A sputtered or ALD film isn't made so, and its structure may differ.", "known_errors": "At three sites in r²SCAN with a whole hole, a 3×3×3 mesh in place of the four k-points changed the cross-section by 1% on average, and moved the edge and peaks by at most 0.1 eV, though a faint peak can come or go. No larger cell was tried, and no second code has repeated a spectrum.", "lab_check": "Six measured peaks of crystalline β-Ga₂O₃, In₂O₃ and Mg(OH)₂ were compared with our nearest ones. On the scale that we had fixed beforehand, from the highest peaks of ZnO and MgO, r²SCAN's with a whole hole were 1.0 eV off on average, or 30% of the peaks' spacing, which misses our bar of 15%. That matched different peaks of MgO, so after seeing the spectra we set the scale here on ZnO alone. On it the miss is 0.5 eV (15%) with a whole hole in either functional, which is no fresh test. Half a hole does as well on the oxides, but gives no separate first peak in the hydroxide. The heights weren't checked, and we found no measured spectrum of a film like these or of a defect.", "series": "O K edges: oxygen vacancies in amorphous In–Ga–Zn oxide (In:Ga:Zn = 2:1:3)", "cell": {"name": "cell 3, site 121", "atoms_with_no_defect": "In24 Ga12 Zn36 O90", "side_Å": 12.69, "film's_density_g/cm³": 6.06}, "charge": "0", "metals_about_the_vacant_site_in_the_perfect_film": "In2Zn2", "atoms_within_4_Å_of_the_defect_or_described_below,_by_their_numbers_in_this_cell,_xyz_in_Å": "the vacant site: 0.00 0.00 0.00; In 22: -1.09 0.57 1.04; Zn 58: -0.50 -1.69 -0.19; In 5: 2.24 -0.45 0.32; Zn 41: 0.68 1.21 -2.04; O 123: 1.89 -0.33 -1.87; O 122: 1.31 -2.39 0.43; O 119: 0.90 2.66 -0.75; O 151: -3.15 0.39 -0.12; O 125: -2.26 -2.22 0.45; O 81: -0.99 -0.02 3.05; O 121: -0.03 -2.67 -1.78; O 124: -1.28 2.61 1.54; O 85: 1.74 2.14 1.89; O 89: 2.25 -0.57 2.44; Zn 69: -2.57 1.14 -1.96; O 143: -0.92 1.23 -3.06; Zn 42: 1.27 -1.72 -3.02; Ga 29: -3.39 -1.38 -0.73; O 118: -2.57 -1.36 -2.39; O 108: 3.60 1.11 -0.45; In 3: -0.89 3.85 -0.24", "O": "atom 151", "is": "the most changed O within 4 Å", "neighbours_(and_how_many_O_each_metal_has)": "Ga at 1.89 Å (4 O), Zn at 1.96 Å (4 O), Zn at 2.07 Å (4 O), In at 2.38 Å (3 O)", "from_the_defect_Å": 3.18, "in_the_perfect_film": "Ga at 1.91 Å (4 O), Zn at 2.00 Å (4 O), Zn at 2.11 Å (4 O), In at 2.17 Å (4 O)", "moved_from_there_Å": 0.04, "initial-state_shift_in_r²SCAN_eV": 0.2, "of_which_the_change_from_the_perfect_film_eV": -0.47, "absorption_in_the_perfect_film": {"cross-section_in_Mb_at_every_0.5_eV_from_528_eV": {"r²SCAN, whole hole": "0.00 0.00 0.00 0.00 0.00 0.01 0.04 0.10 0.21 0.39 0.59 0.77 0.92 1.00 1.06 0.97 0.82 0.83 1.03 1.03 0.72 0.57 0.58 0.64 0.66 0.59 0.50 0.41 0.34 0.33 0.32 0.29 0.26 0.27 0.35 0.40 0.38 0.37 0.39 0.37 0.32", "r²SCAN, half a hole": "0.00 0.00 0.00 0.00 0.00 0.02 0.06 0.15 0.28 0.42 0.56 0.68 0.81 0.96 1.06 1.00 0.86 1.02 1.32 1.21 0.91 0.78 0.80 0.87 0.85 0.78 0.65 0.51 0.46 0.42 0.39 0.33 0.32 0.39 0.44 0.44 0.44 0.46 0.43 0.37 0.36", "LAK, whole hole": "0.00 0.00 0.00 0.00 0.00 0.01 0.06 0.13 0.23 0.42 0.61 0.78 0.89 0.97 1.01 0.93 0.81 0.84 1.02 0.94 0.64 0.53 0.55 0.63 0.64 0.56 0.47 0.39 0.33 0.32 0.30 0.28 0.26 0.27 0.35 0.38 0.35 0.36 0.38 0.36 0.31"}, "peaks_in_eV_(and_Mb)": {"r²SCAN, whole hole": "535.0 (1.06), 537.2 (1.09), 539.8 (0.66), 545.5 (0.40)", "r²SCAN, half a hole": "535.1 (1.06), 537.1 (1.34), 539.6 (0.87), 546.5 (0.46)", "LAK, whole hole": "534.9 (1.02), 537.1 (1.04), 539.8 (0.65), 545.4 (0.39), 547.1 (0.38)"}, "edge_eV": {"r²SCAN, whole hole": 532.13, "r²SCAN, half a hole": 531.91, "LAK, whole hole": 532.05}, "mean_energy_eV": {"r²SCAN, whole hole": 538.5, "r²SCAN, half a hole": 538.74, "LAK, whole hole": 538.43}}, "absorption_with_the_defect": {"cross-section_in_Mb_at_every_0.5_eV_from_528_eV": {"r²SCAN, whole hole": "0.00 0.00 0.00 0.00 0.00 0.01 0.05 0.12 0.27 0.41 0.55 0.70 0.81 0.99 1.13 1.15 1.12 1.10 0.91 0.60 0.47 0.49 0.57 0.62 0.59 0.53 0.48 0.42 0.36 0.32 0.30 0.27 0.29 0.37 0.40 0.38 0.38 0.42 0.40 0.34 0.33", "r²SCAN, half a hole": "0.00 0.00 0.00 0.00 0.02 0.05 0.11 0.23 0.33 0.40 0.49 0.58 0.73 0.93 1.11 1.22 1.39 1.36 1.07 0.79 0.67 0.69 0.77 0.78 0.75 0.70 0.61 0.52 0.45 0.42 0.35 0.34 0.41 0.45 0.44 0.44 0.48 0.47 0.40 0.38 0.40", "LAK, whole hole": "0.00 0.00 0.00 0.00 0.00 0.02 0.06 0.15 0.30 0.43 0.58 0.74 0.83 0.95 1.05 1.11 1.11 1.07 0.82 0.53 0.44 0.47 0.55 0.60 0.56 0.51 0.47 0.40 0.35 0.31 0.29 0.26 0.29 0.37 0.39 0.36 0.37 0.41 0.40 0.34 0.34"}, "peaks_in_eV_(and_Mb)": {"r²SCAN, whole hole": "535.3 (1.15), 539.5 (0.63), 546.6 (0.43)", "r²SCAN, half a hole": "536.2 (1.42), 539.3 (0.79), 546.2 (0.49)", "LAK, whole hole": "535.6 (1.12), 539.5 (0.60), 544.8 (0.39), 546.6 (0.42)"}, "edge_eV": {"r²SCAN, whole hole": 531.94, "r²SCAN, half a hole": 531.6, "LAK, whole hole": 531.83}, "mean_energy_eV": {"r²SCAN, whole hole": 538.49, "r²SCAN, half a hole": 538.68, "LAK, whole hole": 538.42}}, "change_from_the_perfect_film_eV": {"edge": {"r²SCAN, whole hole": -0.19, "r²SCAN, half a hole": -0.31, "LAK, whole hole": -0.22}, "mean energy": {"r²SCAN, whole hole": 0.0, "r²SCAN, half a hole": -0.06, "LAK, whole hole": -0.01}}, "run_times": ["r²SCAN ground state, with core levels and field gradients, in VASP, 2 runs (161 to 162 atoms): 483 to 637 s each on 16 vCPUs (Intel Xeon).", "r²SCAN single point with a core hole, and its absorption at that density, in VASP, 2 runs (161 to 162 atoms): 2,250 to 2,486 s each on 16 vCPUs (AMD EPYC, Intel Xeon).", "r²SCAN single point with half a core hole, and its absorption at that density, in VASP, 2 runs (161 to 162 atoms): 1,722 to 2,120 s each on 16 vCPUs (AMD EPYC, Intel Xeon).", "LAK single point with a core hole, and its absorption at that density, in VASP, 2 runs (161 to 162 atoms): 2,050 to 2,325 s each on 16 vCPUs (AMD EPYC, Intel Xeon).", "LAK ground state, with core levels and field gradients, in VASP, 2 runs (161 to 162 atoms): 813 to 962 s each on 16 vCPUs (AMD EPYC, Intel Xeon)."]}